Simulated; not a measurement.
{"formula": "K3LaPr2Te6", "space_group": "C2/m", "property": "relaxed structure and formation energy", "method": {"name": "r²SCAN+rVV10", "program": "our DFT code"}, "notes": ["A learned potential took the relaxation's first steps, and DFT finished it. No distortion of lower symmetry was looked for, except any that an order of spins or orbitals brings, so the crystal may be unstable against one.", "The values with spin–orbit coupling rest on a further run, with no atom moved. All the others leave it out. In our tests on six compounds, our DFT code and VASP differed by 0.01 eV per atom on average in the coupling's effect on the formation energy.", "The hull is built from a list of measured and predicted phases of these elements, in the same method. Most of those were relaxed by a learned potential and then loosely by DFT, which in a few left the potential's cell as it was.", "A label such as K1 counts that element's sites, in the structure's order.", "The formation energy is relative to bcc K, double hcp La, double hcp Pr and trigonal Te.", "Our list of phases has no other structure of this formula, so none was compared.", "Pr is calculated as trivalent, with its 4f electrons held in the core, so their moment and levels are left out. Its PAW file is pslibrary's, regenerated with an added f projector that was set by agreement with VASP.", "Holding 4f in the core leaves false steps in formation energy from one lanthanide to the next. The energy above the hull mostly cancels these steps. A frozen 4f shell overstates the lanthanides' contraction. In our r²SCAN tests against measured cells, insulators' volumes were typically 2% too large with Pr or Nd and 1 to 2% too small with Dy to Tm, against 0.5% too large with Y, La or Lu.", "The gap in r²SCAN+rVV10 is typically 20 to 30% too narrow, by our tests.", "With spin–orbit coupling a gap in r²SCAN+rVV10 is usually too narrow, so it needn't be nearer the real one than the gap without.", "Its values with spin–orbit coupling are our DFT code's without it, plus the changes that VASP finds in r²SCAN, since our DFT code can't add it with our PAW files that hold 4f electrons in the core."], "values": {"formation_energy_eV_per_atom": -1.698, "energy_above_hull_meV_per_atom": 0, "band_gap_eV": 1.65, "gap_is_direct": false, "least_direct_gap_eV": 2.08, "density_g_per_cm3": 4.78, "volume_Å3_per_atom": 37.73, "magnetic_order_without_4f_moments": "none", "formation_energy_with_spin_orbit_eV_per_atom": -1.685, "band_gap_with_spin_orbit_eV": 1.37, "least_direct_gap_with_spin_orbit_eV": 1.96, "dimensions_of_bonding": 3, "is_polar": false, "nearest_neighbours_Å": {"Pr–Te": 3.21, "La–Te": 3.23, "K–Te": 3.49}, "neighbours": {"K1": "6 Te (2 at 3.49 and 4 at 3.51 Å) [KTe₆ octahedron, angles 83 to 97°]", "K2": "6 Te (2 at 3.50 and 4 at 3.51 Å) [KTe₆ octahedron, angles 82 to 98°]", "La": "6 Te at 3.23 Å [LaTe₆ octahedron]", "Pr": "6 Te at 3.21 Å [PrTe₆ octahedron]", "Te1": "2 Pr at 3.21 Å, 1 La at 3.23 Å and 3 K (1 at 3.49 and 2 at 3.51 Å)", "Te2": "2 Pr at 3.21 Å, 1 La at 3.23 Å and 3 K (1 at 3.50 and 2 at 3.51 Å)"}, "lowest_mixture_of_other_formulas": [{"formula": "KPrTe2", "space_group": "R-3m", "share_of_atoms": 0.667, "formation_energy_eV_per_atom": -1.675, "structure_is_from": "the Materials Project"}, {"formula": "KLaTe2", "space_group": "R-3m", "share_of_atoms": 0.333, "formation_energy_eV_per_atom": -1.745, "structure_is_from": "the Materials Project"}], "energy_above_that_mixture_meV_per_atom": 0}, "structure": {"cell": {"a": 8.033, "b": 13.915, "c": 8.533, "beta": 108.29}, "sites": [["K", "2a", 0, 0, 0], ["K", "4g", 0, 0.3338, 0], ["La", "2d", 0, 0.5, 0.5], ["Pr", "4h", 0, 0.1668, 0.5], ["Te", "4i", 0.2378, 0, 0.7202], ["Te", "8j", 0.2412, 0.3322, 0.7204]], "relaxed_in": "r²SCAN+rVV10", "before_relaxation": {"source": "a calculated one from the Alexandria database", "space_group": "C2/m", "cell": {"a": 8.09, "b": 14.012, "c": 8.682, "beta": 108.09}, "sites": [["K", "2a", 0, 0, 0], ["K", "4g", 0, 0.3336, 0], ["La", "2d", 0, 0.5, 0.5], ["Pr", "4h", 0, 0.1667, 0.5], ["Te", "4i", 0.2367, 0, 0.7161], ["Te", "8j", 0.2396, 0.3324, 0.716]]}}, "notes_on_the_results": {"notes": ["Through its 6 Te, La shares edges with 6 Pr. Through its 6 Te, Pr shares edges with 3 La and 3 Pr. That count leaves out K.", "No moments survive from a start with parallel spins.", "The band gap is indirect, from Γ to the zone-boundary point k = (0, 1, 0). The least direct gap lies at a point near k = (0, 0.87, 0). Here k is in the reciprocal axes of the conventional cell.", "In VASP's r²SCAN, the gap with spin–orbit coupling is 1.41 eV, against 1.69 eV without it. Its band edges weren't searched for again with spin–orbit coupling, so its gap with that may be too wide."], "on_the_method": {"known_error": "On compounds with a large volume per atom in our tests, it missed measured formation enthalpies by 0.06 eV per atom and volumes by 1.7% on average. Its competing phases and elements may have used any of our builds. Put on one zero, their energies agreed within 0.13 meV per atom in nine of ten, but about one magnetic run in fifty ended in another state."}}, "run_times": {"relaxation_and_ground_state": ["The learned potential PET-OMat, first guess at the structure, which DFT may not use (12 atoms): 9 s on 4 vCPUs (Intel Xeon).", "Our DFT code, r²SCAN+rVV10 single point (12 atoms, 3×3×3 k-mesh, spin-polarised): 33 s on 4 vCPUs (Intel Xeon).", "Our DFT code, r²SCAN+rVV10 relaxation, 2 runs (12 atoms): 6 s (3×3×3 k-mesh, 6 steps) and 17 s (100 k-points, 2 steps) on 16 vCPUs.", "Our DFT code, r²SCAN+rVV10 single point with band energies, 3 runs (12 atoms, 3×3×3 k-mesh): from 15 s (bands at 34 k-points) to 18 s (bands at 75 k-points) on 16 vCPUs (Intel Xeon), summing to 50 s."]}}